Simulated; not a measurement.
{"formula": "Cu2Mn3O8", "space_group": "C2/m", "property": "infrared spectrum", "method": {"name": "r²SCAN+U (U = 1.7 eV on Mn), from the harmonic vibrations at Γ and the Born charges, with those charges from Berry phases, and with the electronic permittivity in HSE06", "program": "dft", "known_error": "In our tests of r²SCAN on 200 measured infrared and Raman lines of 41 crystals, half of the frequencies were within 1.6% and nine in ten within 7%, soft ones worst, but no intensity was compared with a measurement; none of those tests was on a magnet."}, "notes": ["In our tests HSE06's electronic permittivity was 5% below the measured one in MnO, and 7 to 25% below PBEsol+U's in four oxides.", "By symmetry, the optical modes are 10Ag + 8Bg, seen in Raman spectra alone; and 7Au + 11Bu, seen in infrared spectra alone.", "Only a few kinds of bond are examined in naming a mode's motion, so it may also stretch others.", "The lines are at their harmonic, transverse frequencies. Stability away from Γ wasn't calculated. Intensities are areas, averaged over directions and for a mole of the formula as it's written. A relative one has the largest as 100, and is null where symmetry forbids the line. Brackets give the direction of the field that is absorbed. Only the main shares of the kinetic energy are given.", "The remaining notes are on the crystal's structure and ground state.", "r²SCAN binds monovalent Cu in oxides too weakly against divalent Cu and the metal, by about 0.1 eV for each Cu atom in our test against measurement. So it makes Cu₂O unstable against CuO and Cu, though the real one is stable.", "r²SCAN+U can choose the wrong magnetic order, or give one to a crystal that really has none."], "caution": "The crystal's structure or ground state is in some doubt; see the notes after the results.", "values": {"infrared_active_lines": 18, "strongest_line_cm-1": 496, "its_intensity_km_per_mol": 2265, "total_intensity_km_per_mol": 11035, "highest_polar_longitudinal_frequency_cm-1": 717, "lines": [{"frequency_cm-1": 156, "symmetry": "Ag", "relative_intensity": null, "raman_active": true, "kinetic_energy": "Cu 98%"}, {"frequency_cm-1": 166, "symmetry": "Au (∥ b)", "relative_intensity": 4, "raman_active": false, "kinetic_energy": "Cu 57%, Mn 28%"}, {"frequency_cm-1": 171, "symmetry": "Bu (⊥ b)", "relative_intensity": 3, "raman_active": false, "kinetic_energy": "Cu 62%, Mn 26%"}, {"frequency_cm-1": 198, "symmetry": "Ag", "relative_intensity": null, "raman_active": true, "kinetic_energy": "Cu 96%"}, {"frequency_cm-1": 208, "symmetry": "Bg", "relative_intensity": null, "raman_active": true, "kinetic_energy": "Cu 47%, Mn 38%, O 15%"}, {"frequency_cm-1": 211, "symmetry": "Bu (⊥ b)", "relative_intensity": 6, "raman_active": false, "kinetic_energy": "Mn 47%, Cu 29%, O 24%"}, {"frequency_cm-1": 248, "symmetry": "Bg", "relative_intensity": null, "raman_active": true, "kinetic_energy": "Mn 50%, O 34%, Cu 16%"}, {"frequency_cm-1": 269, "symmetry": "Ag", "relative_intensity": null, "raman_active": true, "kinetic_energy": "O 97%"}, {"frequency_cm-1": 280, "symmetry": "Bu (⊥ b)", "relative_intensity": 9, "raman_active": false, "kinetic_energy": "Mn 43%, Cu 40%, O 17%"}, {"frequency_cm-1": 292, "symmetry": "Bg", "relative_intensity": null, "raman_active": true, "kinetic_energy": "Mn 46%, Cu 28%, O 26%"}, {"frequency_cm-1": 294, "symmetry": "Au (∥ b)", "relative_intensity": 3, "raman_active": false, "kinetic_energy": "Mn 81%, O 15%"}, {"frequency_cm-1": 325, "symmetry": "Bu (⊥ b)", "relative_intensity": 7, "raman_active": false, "kinetic_energy": "O 74%, Mn 26%"}, {"frequency_cm-1": 346, "symmetry": "Bg", "relative_intensity": null, "raman_active": true, "kinetic_energy": "O 49%, Mn 42%"}, {"frequency_cm-1": 411, "symmetry": "Bu (⊥ b)", "relative_intensity": 24, "raman_active": false, "kinetic_energy": "Mn 52%, O 44%"}, {"frequency_cm-1": 414, "symmetry": "Au (∥ b)", "relative_intensity": 8, "raman_active": false, "kinetic_energy": "O 90%"}, {"frequency_cm-1": 434, "symmetry": "Ag", "relative_intensity": null, "raman_active": true, "kinetic_energy": "Mn 64%, O 35%"}, {"frequency_cm-1": 442, "symmetry": "Bu (⊥ b)", "relative_intensity": 19, "raman_active": false, "kinetic_energy": "O 74%, Mn 26%"}, {"frequency_cm-1": 444, "symmetry": "Ag", "relative_intensity": null, "raman_active": true, "kinetic_energy": "O 98%"}, {"frequency_cm-1": 448, "symmetry": "Bg", "relative_intensity": null, "raman_active": true, "kinetic_energy": "O 91%", "motion": "stretches Mn–O"}, {"frequency_cm-1": 458, "symmetry": "Au (∥ b)", "relative_intensity": 69, "raman_active": false, "kinetic_energy": "O 84%, Mn 16%", "motion": "stretches Mn–O"}, {"frequency_cm-1": 469, "symmetry": "Bu (⊥ b)", "relative_intensity": 60, "raman_active": false, "kinetic_energy": "O 70%, Mn 29%", "motion": "stretches Mn–O"}, {"frequency_cm-1": 482, "symmetry": "Bg", "relative_intensity": null, "raman_active": true, "kinetic_energy": "O 95%", "motion": "stretches Mn–O"}, {"frequency_cm-1": 496, "symmetry": "Au (∥ b)", "relative_intensity": 100, "raman_active": false, "kinetic_energy": "O 82%, Mn 17%", "motion": "stretches Mn–O"}, {"frequency_cm-1": 513, "symmetry": "Ag", "relative_intensity": null, "raman_active": true, "kinetic_energy": "O 95%", "motion": "stretches Mn–O"}, {"frequency_cm-1": 519, "symmetry": "Bu (⊥ b)", "relative_intensity": 73, "raman_active": false, "kinetic_energy": "O 86%", "motion": "stretches Mn–O"}, {"frequency_cm-1": 529, "symmetry": "Bg", "relative_intensity": null, "raman_active": true, "kinetic_energy": "O 92%", "motion": "stretches Mn–O"}, {"frequency_cm-1": 534, "symmetry": "Au (∥ b)", "relative_intensity": 25, "raman_active": false, "kinetic_energy": "O 87%", "motion": "stretches Mn–O"}, {"frequency_cm-1": 567, "symmetry": "Ag", "relative_intensity": null, "raman_active": true, "kinetic_energy": "O 86%"}, {"frequency_cm-1": 574, "symmetry": "Bu (⊥ b)", "relative_intensity": 27, "raman_active": false, "kinetic_energy": "O 80%, Mn 20%", "motion": "stretches Mn–O"}, {"frequency_cm-1": 584, "symmetry": "Bg", "relative_intensity": null, "raman_active": true, "kinetic_energy": "O 97%", "motion": "stretches Mn–O"}, {"frequency_cm-1": 604, "symmetry": "Ag", "relative_intensity": null, "raman_active": true, "kinetic_energy": "O 94%", "motion": "stretches Mn–O"}, {"frequency_cm-1": 616, "symmetry": "Au (∥ b)", "relative_intensity": 10, "raman_active": false, "kinetic_energy": "O 95%", "motion": "stretches Mn–O"}, {"frequency_cm-1": 619, "symmetry": "Bu (⊥ b)", "relative_intensity": 26, "raman_active": false, "kinetic_energy": "O 93%", "motion": "stretches Mn–O"}, {"frequency_cm-1": 639, "symmetry": "Ag", "relative_intensity": null, "raman_active": true, "kinetic_energy": "O 100%", "motion": "stretches Mn–O"}, {"frequency_cm-1": 665, "symmetry": "Bu (⊥ b)", "relative_intensity": 14, "raman_active": false, "kinetic_energy": "O 65%, Mn 35%", "motion": "stretches Mn–O"}, {"frequency_cm-1": 689, "symmetry": "Ag", "relative_intensity": null, "raman_active": true, "kinetic_energy": "O 90%", "motion": "stretches Mn–O"}]}, "structure": {"cell": {"a": 9.601, "b": 5.635, "c": 4.934, "beta": 100.83}, "sites": [["Cu", "4i", 0.2825, 0, 0.9329], ["Mn", "2a", 0, 0, 0], ["Mn", "4h", 0, 0.258, 0.5], ["O", "4i", 0.1006, 0, 0.362], ["O", "4i", 0.3973, 0, 0.6157], ["O", "8j", 0.1193, 0.2283, 0.8639]], "relaxed_in": "r²SCAN+U (U = 1.7 eV on Mn)", "starting_structure": "a measured one from the Crystallography Open Database"}, "ground_state": {"method": "r²SCAN+U", "program": "dft", "energy_above_hull_meV_per_atom": 12, "magnetic_order": "antiferromagnetic"}, "notes_on_the_results": {"notes": ["The Born charges, as means over directions and each element's atoms, are 2.25 for Cu, 4.05 for Mn and −2.08 for O. A line's dipole needn't follow from the mean Born charges, since their principal values run from 1.50 to 2.66 for Cu, from 1.71 to 6.18 for Mn and from −3.40 to −0.83 for O.", "The remaining notes are on the crystal's structure and ground state.", "In rougher runs, whose k-points may differ, another magnetic order has nearly the lowest one's energy, and a gap in r²SCAN+U that is about 0.5 eV narrower.", "The crystal has moments on Cu, which has no U, and in our tests on such compounds the gap in r²SCAN+U was typically a third of HSE06's."]}, "run_times": {"this_property": ["r²SCAN+U finite-difference Γ-point phonons with their ground state (26 atoms, 144 k-points, spin-polarised): 60 min on 16 vCPUs (AMD EPYC).", "r²SCAN+U single point with Berry-phase polarisation, 24 runs (26 atoms, 224 k-points, spin-polarised): 3.1 to 7.3 min each on 16 vCPUs (AMD EPYC), summing to 2.3 h.", "HSE06 single point (26 atoms, 36 k-points, spin-polarised): 53 s on 16 vCPUs (AMD EPYC).", "HSE06 DFPT permittivity and Born charges with their ground state (26 atoms, 36 k-points, spin-polarised): 38 min on 32 vCPUs (AMD EPYC).", "Together these used 74 vCPU-hours."]}}